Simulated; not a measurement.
{"formula": "Sc3US6", "space_group": "P2_1/m", "property": "relaxed structure and formation energy", "method": {"name": "r²SCAN", "program": "dft", "known_error": "On compounds of Pa to Cm in our tests, with or without rVV10, it missed over 50 measured formation enthalpies by 0.07 to 0.08 eV per atom and 147 volumes by 2.2% on average. Its competing phases and elements may have used any of our builds. Put on one zero, their energies agreed within 0.13 meV per atom in nine of ten, but about one magnetic run in fifty ended in another state."}, "notes": ["A learned potential took the relaxation's first steps, and DFT finished it. No distortion of lower symmetry was looked for, except any that an order of spins or orbitals brings, so the crystal may be unstable against one.", "The values with spin–orbit coupling rest on a further run, with no atom moved and the spins started along c. All the others leave it out. With Pa to Cm we haven't tested the coupling's effect on the formation energy against measurement, and it can differ much between functionals and between programs.", "The hull is built from a list of measured and predicted phases of these elements, in the same method. Most of those were relaxed by a learned potential and then loosely by DFT, which in a few left the potential's cell as it was.", "In our tests the cohesive energies of 22 transition metals missed by 0.4 eV per atom on average, and a compound carries its elements' errors in proportion.", "In our tests the cohesive energies of Th to Cm missed by up to 1 eV per atom.", "A label such as Sc1 counts that element's sites, in the structure's order.", "The formation energy is relative to hcp Sc (ferromagnetic in r²SCAN, unlike the real metal; the moments lower that metal by about 40 meV per Sc atom), α-U and orthorhombic S₈.", "Our list of phases has no other structure of this formula, so none was compared.", "A partly filled 5f shell has several states in r²SCAN, and a calculation can end in one that is up to 0.1 eV per atom above the lowest, with another gap and another ranking of the magnetic orders.", "The moments on uranium are the spins alone, without the orbital moment, which opposes the spin and is usually as large or larger. The real moments on uranium, and their order, may be quite different, or they may vanish.", "Uranium has no stable isotope, so this crystal is radioactive.", "r²SCAN can choose the wrong magnetic order, or give one to a crystal that really has none."], "structure": {"cell": {"a": 10.664, "b": 3.774, "c": 10.85, "beta": 109.38}, "sites": [["Sc", "2e", 0.0562, 0.25, 0.1631], ["Sc", "2e", 0.3398, 0.25, 0.9109], ["Sc", "2e", 0.8224, 0.25, 0.5009], ["U", "2e", 0.4478, 0.25, 0.3001], ["S", "2e", 0.0238, 0.25, 0.3865], ["S", "2e", 0.1092, 0.25, 0.9429], ["S", "2e", 0.3784, 0.25, 0.5354], ["S", "2e", 0.5814, 0.25, 0.9118], ["S", "2e", 0.702, 0.25, 0.2507], ["S", "2e", 0.7714, 0.25, 0.7316]], "relaxed_in": "r²SCAN", "before_relaxation": {"source": "a calculated one from the Alexandria database", "space_group": "P2_1/m", "cell": {"a": 10.644, "b": 3.741, "c": 10.785, "beta": 109.1}, "sites": [["Sc", "2e", 0.0604, 0.25, 0.1625], ["Sc", "2e", 0.3422, 0.25, 0.9147], ["Sc", "2e", 0.8237, 0.25, 0.5003], ["U", "2e", 0.4501, 0.25, 0.3031], ["S", "2e", 0.0216, 0.25, 0.3846], ["S", "2e", 0.1083, 0.25, 0.9401], ["S", "2e", 0.3796, 0.25, 0.5352], ["S", "2e", 0.5822, 0.25, 0.9075], ["S", "2e", 0.6991, 0.25, 0.2518], ["S", "2e", 0.7657, 0.25, 0.7293]]}}, "values": {"formation_energy_eV_per_atom": -2.128, "energy_above_hull_meV_per_atom": 18, "cohesive_energy_eV_per_atom": 5.66, "band_gap_eV": 0.36, "gap_is_direct": false, "least_direct_gap_eV": 0.37, "density_g_per_cm3": 4.56, "volume_Å3_per_atom": 20.6, "magnetic_order": "antiferromagnetic", "kind_of_order_is_decided_in_this_method": true, "net_moment_μB_per_formula_unit": 0.0, "formation_energy_with_spin_orbit_eV_per_atom": -2.119, "band_gap_with_spin_orbit_eV": 0.34, "dimensions_of_bonding": 3, "is_polar": false, "nearest_neighbours_Å": {"Sc–S": 2.51, "U–S": 2.83}, "neighbours": {"Sc1 and Sc2": "6 S at 2.51 to 2.63 Å [ScS₆ octahedron, angles 83 to 98°]", "Sc3": "7 S at 2.53 to 2.81 Å", "U": "8 S at 2.83 to 2.93 Å", "S1 and S2": "4 Sc at 2.53 to 2.81 Å", "S3": "2 Sc at 2.78 Å and 3 U (2 at 2.83 and 1 at 2.89 Å)", "S4": "3 Sc (1 at 2.57 and 2 at 2.63 Å) and 2 U at 2.91 Å", "S5": "3 Sc (2 at 2.51 and 1 at 2.59 Å) and 1 U at 2.93 Å", "S6": "3 Sc (2 at 2.62 and 1 at 2.73 Å) and 2 U at 2.93 Å"}, "shortest_distances_of_other_pairs_Å": {"Sc–Sc": 3.77, "U–U": 3.77, "Sc–U": 3.86}, "lowest_mixture_of_other_formulas": [{"formula": "Sc2S3", "space_group": "Fddd", "share_of_atoms": 0.5, "formation_energy_eV_per_atom": -2.197, "structure_is_from": "the Materials Project"}, {"formula": "ScUS3", "space_group": "Cmcm", "share_of_atoms": 0.5, "formation_energy_eV_per_atom": -2.095, "structure_is_from": "the Materials Project"}], "energy_above_that_mixture_meV_per_atom": 18}, "notes_on_the_results": {"notes": ["Through its 6 S, Sc1 shares edges with 6 Sc and 1 U, and corners with 4 Sc (Sc–S–Sc 119 to 141°) and 2 U. Through its 6 S, Sc2 shares edges with 4 Sc and 3 U, and corners with 5 Sc (Sc–S–Sc 119 to 130°) and 2 U. Through its 7 S, Sc3 shares a face with 1 U, edges with 6 Sc and 2 U, and corners with 3 Sc and 2 U. Through its 8 S, U shares faces with 1 Sc and 2 U, edges with 6 Sc and 2 U, and corners with 6 Sc.", "The band gap is indirect, from a point near k = (0.33, 0, 0.36) to the zone-boundary point k = (0.5, 0, 0). At their nearest, the two edges' k-points lie 0.21 Å⁻¹ apart. The least direct gap lies at a point near k = (0.33, 0, 0.36). r²SCAN puts the filled 5f levels of uranium too high and the empty ones too low, so the real gap may be much wider than r²SCAN's. Here k is in the reciprocal axes of the conventional cell.", "Spin–orbit coupling changes the gap by at most a third, and on average narrows the direct gaps by under a third of the least one, so the bands are taken not to be inverted by it."]}, "run_times": {"relaxation_and_ground_state": ["The learned potential PET-OMat, first guess at the structure, which DFT may not use (20 atoms): 11 s on 4 vCPUs (AMD EPYC).", "r²SCAN single point (20 atoms, 24 k-points, spin-polarised): 38 s on 4 vCPUs (Intel Xeon).", "r²SCAN single point, 11 runs: from 10 s (20 atoms, 84 k-points, light settings) to 1.7 min (40 atoms, 48 k-points, spin-polarised, light settings) on 16 vCPUs (Intel Xeon), summing to 9.4 min.", "r²SCAN relaxation (20 atoms, 90 k-points, spin-polarised, 8 steps): 8.8 min on 16 vCPUs (Intel Xeon).", "r²SCAN single point, 4 runs (spin-polarised, light settings): from 57 s (20 atoms, 100 k-points) to 81 s (20 atoms, 96 k-points) on 16 vCPUs (Intel Xeon), summing to 4.7 min.", "r²SCAN single point with band energies, 4 runs (20 atoms, spin-polarised): from 34 s (36 k-points, bands at 14 k-points) to 2.1 min (90 k-points, bands at 118 k-points) on 16 vCPUs (Intel Xeon), summing to 5.4 min.", "r²SCAN+SOC single point with band energies, 2 runs (20 atoms, 36 k-points): 74 s (bands at 14 k-points) and 4.1 min (with a search for the band edges over many further k-points) on 16 vCPUs (Intel Xeon).", "Together these used 9.0 vCPU-hours."]}}